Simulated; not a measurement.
{"formula": "Mg13Rh", "space_group": "C2/m", "property": "optical response and colour of a metal", "method": {"name": "r²SCAN", "program": "dft", "known_error": "In our tests on 21 metals, its reflectance near 633 nm missed the measured one by 4 percentage points in the median, but by 19 to 28 in copper, TiN and AuAl₂, and in an earlier test by 38 in VN."}, "notes": ["The spectrum is that of independent particles, without local fields or spin–orbit coupling. The free electrons' damping isn't calculated, but taken as 0.1 eV. The transitions between bands are smeared by 0.1 eV, and their lifetimes, which would smooth peaks and dips, are left out.", "A reflectance is a flat surface's at normal incidence, and the colour is that of its mirror reflection in daylight. They and ε are means over polarisations. The film is free-standing and has that mean ε, and the sunlight is AM1.5G. The sphere is far smaller than the wavelength, and a value for a range is a mean over photon energy.", "The lowest plasmon is taken as the first energy at which ε₁ rises through zero with an ε₂ under 2, or under 5 if that zero is sharp. The strongest peak of energy loss can lie far higher. Over 8 eV ε₁ often grazes zero, so the plasmon can be many eV wide, and another zero could have counted. Its energy hasn't been tested against measurement."], "values": {"unscreened_plasma_energy_of_free_electrons_eV": 4.51, "least_unscreened_plasma_energy_over_polarisations_eV": 4.4, "polarisation_of_plasmon_and_onset": "none, as they are those of the mean ε", "lowest_plasmon_eV": 11.2, "interband_onset_eV": null, "reflectance_percent": {"450 nm": 80, "550 nm": 80, "633 nm": 80, "650 nm": 80}, "permittivity_at_633_nm": {"ε1": -26, "ε2": 21}, "interband_ε2": {"0.5 eV": 79, "0.75 eV": 77, "1 eV": 79, "1.25 eV": 60, "1.5 eV": 40, "2 eV": 20, "3 eV": 5.9, "5 eV": 1.4}, "plasmonic_quality_−ε1/ε2_at_633_nm": 1.2, "colour_CIELAB": {"L*": 92, "a*": 0, "b*": 0, "C*": 0}, "sunlight_absorbed_by_an_opaque_piece_percent": 21, "daylight_through_a_10_nm_film_percent": 19, "width_of_hyperbolic_range_eV": 0.0, "absorption_of_a_small_sphere_in_water_um2_per_um3": {"400 to 700 nm": 9.1, "700 to 1350 nm": 2.3}, "mean_interband_ε2_from_800_to_2500_nm": 68}, "structure": {"cell": {"a": 12.338, "b": 8.681, "c": 5.651, "beta": 101.74}, "sites": [["Mg", "2a", 0, 0, 0], ["Mg", "4i", 0.2166, 0, 0.3727], ["Mg", "4i", 0.3865, 0, 0.0811], ["Mg", "8j", 0.0763, 0.2882, 0.3164], ["Mg", "8j", 0.1716, 0.1715, 0.8046], ["Rh", "2c", 0, 0, 0.5]], "relaxed_in": "r²SCAN", "starting_structure": "a guess, made by putting other elements into another crystal's structure, and relaxing or resizing it with learned potentials"}, "ground_state": {"method": "r²SCAN", "program": "dft", "energy_above_hull_meV_per_atom": 7, "magnetic_order": "none"}, "notes_on_the_results": {"notes": ["The free electrons' plasma energy is 4.51 eV (4.7 along b, 4.5 at 28° from c and 4.4 at 16° from a). The mean ε₁ first rises through zero at 0.71 eV, but with an ε₂ of 78 that is too damped to count as a plasmon. The lowest zero that is sharp, or has little loss, is the plasmon at 11.20 eV.", "The mean ε₂ of the transitions between bands is already over 1 at 0.3 eV, the lowest energy that is looked at, so no onset is given. A clear window, in which it stays under 1 just above the plasmon, is looked for only where the plasmon lies under 5 eV.", "At 633 nm, depending on the polarisation, the reflectance runs from 79 to 82%, a contrast of 3 points.", "The absorption of a small sphere of it in water has no strong, clear peak between 0.5 and 5 eV, but rises to 338 μm² per μm³ by 5 eV. The sphere's plasmon needs ε₁ near −3.5 and a small ε₂.", "From 0.65 eV to 0.90 eV, ε₁ is negative for one polarisation and positive for another. But to count as hyperbolic it has to be larger in size than ε₂ in both, and no such range is 0.05 eV wide. Within that stretch it comes nearest at 0.83 eV, where ε is −16 + 98i at 33° from c and 15 + 89i at 21° from a."]}, "run_times": {"this_property": ["r²SCAN single point with independent-particle optics (14 atoms, 224 k-points, 112-point k-mesh for the optics, 165 bands, k·p interpolation between the k-points): 52 s on 16 vCPUs (AMD EPYC)."]}}